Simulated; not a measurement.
{"formula": "Zr2MoB6", "space_group": "P6/mmm", "property": "Bader charges", "method": {"name": "r²SCAN, with Bader's analysis of the density", "program": "our DFT code", "known_error": "In our tests on over 100 crystals, our DFT code's and VASP's mean charges of an element differed by 0.01 e in the median, and by about 0.3 e at most, in perchlorates, where our DFT code's match a calculation with all the electrons."}, "notes": ["A Bader charge is not an oxidation state: in a salt it's usually smaller, and in an alloy it also counts how the atoms share the space.", "Our own script averages the atoms' charges, and gives any maximum of the density on a bond between two like atoms of a non-metal or metalloid to those atoms.", "Electrons between the atoms, as in an electride, count as an atom's unless the density has a maximum there.", "The remaining notes are on the crystal's structure and ground state.", "r²SCAN can give a metal moments that are too large, or that the real one lacks, and can choose the wrong order."], "caution": "The crystal's structure or ground state is in some doubt; see the notes after the results.", "structure": {"cell": {"a": 5.384, "c": 3.494}, "sites": [["Zr", "2c", "1/3", "2/3", 0], ["Mo", "1a", 0, 0, 0], ["B", "6k", 0.3287, 0, 0.5]], "relaxed_in": "r²SCAN", "starting_structure": "a calculated one from the Alexandria database"}, "values": {"mean_charges_e": {"Zr": 1.66, "Mo": 0.92, "B": -0.7}, "mean_basin_volumes_Å3": {"Zr": 11.4, "Mo": 13.1, "B": 8.6}}, "ground_state": {"method": "r²SCAN", "program": "our DFT code", "energy_above_hull_meV_per_atom": 69, "magnetic_order": "ferromagnetic", "kind_of_order_is_decided_in_this_method": false}, "notes_on_the_results": {"notes": ["The remaining notes are on the crystal's structure and ground state.", "The magnetic order is undecided, since the lowest states are too close to rank with confidence."]}, "run_times": {"this_property": ["Our DFT code, r²SCAN single point with Bader charges (9 atoms, 1,400 k-points, spin-polarised): 2.1 min on 4 vCPUs (Intel Xeon)."]}}